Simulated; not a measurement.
{"material": "amorphous CaTiO₃ on GaN", "family": "amorphous insulators on GaN and silicon carbide", "design": {"channel": "GaN", "host": "Ca", "guest": "Ti", "share": 0.5, "nitrogen": 0}, "what": "one cell of amorphous CaTiO₃", "formula": "Ca21Ti21O63", "method": "Quenched from the melt with the learned potential PET-MAD, which also gave the vibrations, and relaxed with its cell in r²SCAN (our DFT code). The gap with vibrations is from one snapshot, so its difference from the gap at rest is noisy. A gap is at Γ. It passes over one filled level for every 20 anions, and up to as many empty ones that are spread over fewer than ten atoms. The optical permittivity is from r²SCAN in VASP.", "check_against_measurements": {"summary": "Barriers for holes were compared with 18 photoemission values from three groups, mostly of simple oxides on GaN. A change of insulator within one group's values was 0.63 eV off, against 1.03 eV for predicting no change, but among the metal oxides alone it was hardly better than predicting no change. Barriers for electrons failed the same check (1.6 eV off, no better than no change), and oxynitrides, the interface's own dipole and the other properties are unchecked.", "properties": {"barrier for holes": {"bar": "missed, with an error in a change of 0.63 eV, where 0.5 was allowed and predicting no change gives 1.03", "least_change_taken_as_resolved": "0.65 eV"}}, "failed": {"barrier for electrons": "an error in a change of 1.63 eV, against a bar of 0.50 and 1.60 for predicting no change"}}, "known_limit": "Against 12 measured cases on GaN and SiC, ten of this method's conduction edges were within about 0.8 eV, as often high as low. MgO's was about 3 eV too low, and that of an oxide of Al and Ti 1.5 eV too high. So a change in the barrier for electrons between insulators was no better than predicting none.", "caveats": ["By our own rule, a cell is partly crystallised if its cations' strongest Bragg peak is over half a perfect crystal's. Glassy ones have 0.15 to 0.4 of it, and some lie between.", "The hybrid's gaps of these glasses can miss those of real films by about 2 eV either way. Silica's is 9.9 eV against a measured 8.9 (Afanas'ev and Stesmans, 2000), and MgO's barriers on GaN are 2.3 eV for holes and 0.1 for electrons, against a measured 1.2 and 2.8 (Supardan and colleagues, 2019)."], "quench_ps": 14.1, "partly_crystallised": false, "density_g_cm3": 3.052, "optical_permittivity_zz": 3.475, "gap_ev": {"r2scan": 4.025, "hse06": 5.249, "dielectric_dependent_pbe0": 6.373, "dielectric_dependent_pbe0_with_vibrations": 6.202}, "cations": {"Ca": {"anions_around": 5.905, "median_bond_angstrom": 2.374}, "Ti": {"anions_around": 4.667, "median_bond_angstrom": 1.873}}, "largest_force_left_ev_angstrom": 0.044, "structure_from_learned_potential": {"lattice_angstrom": [[11.555, 0.0, 0.0], [0.0, 11.555, 0.0], [0.0, 0.0, 11.555]], "sites_fractional": [["Ca", 0.9446, 0.816, 0.2354], ["O", 0.8901, 0.468, 0.5709], ["O", 0.4408, 0.7887, 0.1157], ["Ca", 0.2471, 0.6397, 0.4559], ["Ti", 0.7087, 0.8957, 0.4281], ["O", 0.5141, 0.4642, 0.6621], ["O", 0.1746, 0.4941, 0.3339], ["Ti", 0.2363, 0.2232, 0.104], ["O", 0.0958, 0.2369, 0.207], ["O", 0.6632, 0.585, 0.3266], ["O", 0.7276, 0.896, 0.7572], ["O", 0.4056, 0.631, 0.8976], ["O", 0.2976, 0.6077, 0.6572], ["O", 0.7463, 0.2668, 0.6071], ["Ti", 0.0386, 0.0813, 0.2147], ["Ca", 0.5659, 0.2715, 0.6925], ["Ti", 0.7095, 0.7679, 0.6669], ["O", 0.3538, 0.1335, 0.034], ["Ca", 0.4848, 0.2911, 0.0521], ["Ti", 0.9349, 0.0804, 0.4457], ["O", 0.9249, 0.1556, 0.0539], ["Ca", 0.6378, 0.7355, 0.1939], ["Ca", 0.9154, 0.32, 0.1914], ["Ti", 0.9253, 0.0005, 0.9772], ["O", 0.9001, 0.1363, 0.2773], ["O", 0.4301, 0.084, 0.7191], ["O", 0.7789, 0.7806, 0.5165], ["Ti", 0.1816, 0.3172, 0.7288], ["O", 0.2988, 0.3599, 0.0746], ["O", 0.3542, 0.0127, 0.5045], ["O", 0.0439, 0.6998, 0.0942], ["O", 0.7802, 0.9596, 0.004], ["Ca", 0.3626, 0.4365, 0.2689], ["Ca", 0.527, 0.634, 0.4664], ["O", 0.2455, 0.8659, 0.7108], ["Ti", 0.1963, 0.7163, 0.7073], ["O", 0.2547, 0.5843, 0.1247], ["O", 0.7829, 0.4649, 0.1339], ["O", 0.6001, 0.3648, 0.889], ["Ti", 0.3012, 0.1037, 0.3411], ["Ca", 0.1491, 0.9344, 0.5357], ["O", 0.3981, 0.2782, 0.584], ["Ca", 0.5749, 0.5668, 0.8111], ["Ca", 0.1348, 0.3208, 0.4191], ["Ti", 0.3342, 0.1402, 0.6081], ["Ti", 0.4624, 0.7616, 0.9564], ["O", 0.0058, 0.9593, 0.1131], ["Ca", 0.8922, 0.4722, 0.7766], ["O", 0.7623, 0.8998, 0.2791], ["O", 0.3799, 0.7872, 0.4884], ["Ti", 0.1038, 0.5887, 0.2315], ["Ti", 0.9917, 0.2284, 0.9146], ["Ca", 0.6181, 0.9968, 0.8917], ["Ca", 0.7513, 0.0681, 0.1751], ["O", 0.2055, 0.1473, 0.4604], ["O", 0.6503, 0.1796, 0.0466], ["O", 0.7845, 0.0354, 0.4723], ["O", 0.8154, 0.7116, 0.1176], ["O", 0.5465, 0.3941, 0.206], ["O", 0.688, 0.1553, 0.8098], ["O", 0.0324, 0.9836, 0.354], ["O", 0.9857, 0.0258, 0.5802], ["O", 0.7725, 0.3559, 0.3532], ["O", 0.2085, 0.1572, 0.7099], ["O", 0.139, 0.196, 0.9725], ["O", 0.9794, 0.8632, 0.9046], ["O", 0.2077, 0.0524, 0.2197], ["O", 0.1413, 0.6706, 0.8541], ["Ti", 0.8938, 0.5793, 0.0846], ["O", 0.9584, 0.2433, 0.474], ["O", 0.4222, 0.9953, 0.2935], ["Ti", 0.6815, 0.4503, 0.2577], ["Ti", 0.3655, 0.4511, 0.6185], ["O", 0.6131, 0.7313, 0.9524], ["O", 0.0997, 0.7256, 0.5816], ["Ti", 0.0998, 0.7788, 0.9688], ["O", 0.4454, 0.9021, 0.8846], ["O", 0.5793, 0.9469, 0.5238], ["O", 0.9499, 0.0978, 0.8407], ["O", 0.331, 0.2385, 0.2725], ["O", 0.8928, 0.5828, 0.9343], ["O", 0.0173, 0.4826, 0.1451], ["O", 0.2205, 0.8701, 0.9917], ["Ca", 0.2761, 0.0323, 0.8593], ["Ca", 0.8039, 0.7611, 0.9166], ["O", 0.0489, 0.3498, 0.811], ["O", 0.4198, 0.626, 0.2946], ["Ti", 0.4594, 0.9034, 0.4233], ["O", 0.2054, 0.7406, 0.2829], ["Ca", 0.441, 0.8821, 0.6742], ["O", 0.1861, 0.3915, 0.5947], ["Ca", 0.8156, 0.071, 0.6802], ["Ca", 0.2534, 0.5119, 0.9406], ["Ti", 0.3295, 0.6971, 0.1987], ["Ca", 0.9296, 0.6448, 0.5051], ["O", 0.5632, 0.7214, 0.6617], ["O", 0.9885, 0.6475, 0.3235], ["O", 0.3803, 0.4906, 0.4707], ["O", 0.5774, 0.8109, 0.3614], ["Ca", 0.3441, 0.9613, 0.1167], ["O", 0.3031, 0.3885, 0.7903], ["O", 0.7744, 0.6484, 0.7404], ["Ti", 0.8332, 0.3385, 0.5041], ["Ti", 0.7095, 0.2597, 0.9237], ["O", 0.8555, 0.3256, 0.916]]}, "structure_after_r2scan": {"lattice_angstrom": [[11.881, -0.216, -0.027], [-0.216, 11.265, 0.098], [-0.027, 0.098, 11.61]], "sites_fractional": [["Ca", 0.9366, 0.8117, 0.2317], ["O", 0.8914, 0.4823, 0.5654], ["O", 0.4299, 0.8021, 0.1041], ["Ca", 0.2414, 0.6468, 0.4529], ["Ti", 0.7065, 0.893, 0.4255], ["O", 0.5054, 0.4615, 0.6684], ["O", 0.1923, 0.4963, 0.3193], ["Ti", 0.2266, 0.245, 0.1034], ["O", 0.0985, 0.2252, 0.2168], ["O", 0.6692, 0.5763, 0.3217], ["O", 0.7317, 0.8952, 0.7574], ["O", 0.415, 0.6251, 0.9045], ["O", 0.2932, 0.6109, 0.6562], ["O", 0.752, 0.2713, 0.6073], ["Ti", 0.0449, 0.0684, 0.2415], ["Ca", 0.5646, 0.2658, 0.6876], ["Ti", 0.7065, 0.765, 0.6693], ["O", 0.3122, 0.1298, 0.0421], ["Ca", 0.4849, 0.2699, 0.0636], ["Ti", 0.925, 0.0809, 0.4531], ["O", 0.907, 0.1694, 0.045], ["Ca", 0.6342, 0.7282, 0.1884], ["Ca", 0.9219, 0.3109, 0.2026], ["Ti", 0.9317, 0.0078, 0.979], ["O", 0.9037, 0.1256, 0.2815], ["O", 0.4317, 0.0911, 0.7161], ["O", 0.7703, 0.7741, 0.5166], ["Ti", 0.1719, 0.3133, 0.7185], ["O", 0.3212, 0.3698, 0.0835], ["O", 0.3711, 0.0194, 0.5019], ["O", 0.0374, 0.705, 0.0993], ["O", 0.7913, 0.9562, 0.0037], ["Ca", 0.3854, 0.4238, 0.2867], ["Ca", 0.5303, 0.6373, 0.4544], ["O", 0.2509, 0.8703, 0.707], ["Ti", 0.1963, 0.7172, 0.7059], ["O", 0.2358, 0.598, 0.1022], ["O", 0.787, 0.4477, 0.1301], ["O", 0.5933, 0.3573, 0.8959], ["Ti", 0.3034, 0.0965, 0.3556], ["Ca", 0.1318, 0.9499, 0.5535], ["O", 0.4002, 0.2826, 0.5736], ["Ca", 0.5728, 0.5604, 0.8142], ["Ca", 0.1452, 0.3142, 0.4086], ["Ti", 0.3338, 0.1429, 0.6073], ["Ti", 0.4661, 0.7664, 0.9533], ["O", 0.0093, 0.9731, 0.12], ["Ca", 0.8915, 0.485, 0.7677], ["O", 0.7656, 0.8958, 0.2792], ["O", 0.3901, 0.7826, 0.4807], ["Ti", 0.1123, 0.5925, 0.2243], ["Ti", 0.9791, 0.2503, 0.9131], ["Ca", 0.6273, 0.9855, 0.8989], ["Ca", 0.7592, 0.065, 0.1691], ["O", 0.2069, 0.1366, 0.477], ["O", 0.6434, 0.1595, 0.0404], ["O", 0.7794, 0.0358, 0.4776], ["O", 0.8129, 0.6991, 0.1198], ["O", 0.5576, 0.3655, 0.2176], ["O", 0.6835, 0.1541, 0.8093], ["O", 0.0151, 0.9691, 0.3785], ["O", 0.9739, 0.0358, 0.5925], ["O", 0.78, 0.3515, 0.3545], ["O", 0.2122, 0.1526, 0.7137], ["O", 0.1195, 0.272, 0.987], ["O", 0.9801, 0.8635, 0.9111], ["O", 0.1961, 0.0212, 0.2682], ["O", 0.1387, 0.6647, 0.8492], ["Ti", 0.8953, 0.573, 0.084], ["O", 0.9614, 0.251, 0.4686], ["O", 0.4184, 0.002, 0.2882], ["Ti", 0.6893, 0.4383, 0.2564], ["Ti", 0.3625, 0.4527, 0.6181], ["O", 0.6152, 0.7531, 0.9665], ["O", 0.0991, 0.7313, 0.5842], ["Ti", 0.0947, 0.7702, 0.9639], ["O", 0.4508, 0.901, 0.8677], ["O", 0.5819, 0.9444, 0.5163], ["O", 0.9597, 0.105, 0.8454], ["O", 0.3112, 0.2376, 0.2808], ["O", 0.9038, 0.5871, 0.9344], ["O", 0.0119, 0.483, 0.1589], ["O", 0.2099, 0.8716, 0.9809], ["Ca", 0.289, 0.0189, 0.8527], ["Ca", 0.8041, 0.7609, 0.9194], ["O", 0.0357, 0.3494, 0.784], ["O", 0.4483, 0.611, 0.2579], ["Ti", 0.4637, 0.906, 0.4135], ["O", 0.2428, 0.7494, 0.2725], ["Ca", 0.4443, 0.8834, 0.6635], ["O", 0.1914, 0.3853, 0.5821], ["Ca", 0.8145, 0.0789, 0.6878], ["Ca", 0.2587, 0.5035, 0.9362], ["Ti", 0.3414, 0.6842, 0.1819], ["Ca", 0.9351, 0.662, 0.499], ["O", 0.5625, 0.7217, 0.6648], ["O", 0.0207, 0.663, 0.3316], ["O", 0.3814, 0.5059, 0.4716], ["O", 0.5763, 0.8143, 0.3494], ["Ca", 0.3021, 0.9462, 0.1364], ["O", 0.2914, 0.3884, 0.7808], ["O", 0.7603, 0.643, 0.7525], ["Ti", 0.8408, 0.344, 0.5044], ["Ti", 0.704, 0.2573, 0.9244], ["O", 0.8446, 0.3347, 0.8956]]}, "run_times": ["r²SCAN and HSE06 on the channel's crystal in our DFT code (4 atoms): 11 s on 16 vCPUs (Intel Xeon).", "melt, quench and vibrations of the glass with PET-MAD, 6 runs (105 atoms): 1,193 to 3,010 s each on 4 vCPUs (AMD EPYC, Intel Xeon).", "r²SCAN relaxation of the glass in our DFT code, 6 runs (105 atoms): 126 to 550 s each on 16 vCPUs (AMD EPYC, Intel Xeon).", "levels of the glass in our DFT code, once with HSE06 and twice with dielectric-dependent PBE0, 6 runs (105 atoms): 254 to 736 s each on 16 vCPUs (AMD EPYC, Intel Xeon).", "melt and quench of the insulator on the channel with PET-MAD, 10 runs (287 atoms): 1,494 to 7,200 s each on 16 vCPUs (AMD EPYC).", "r²SCAN relaxation of the stack in our DFT code, 10 runs (377 atoms): 520 to 1,186 s each on 16 vCPUs (AMD EPYC, Intel Xeon)."]}